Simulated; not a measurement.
{"formula": "SrSb2F12", "space_group": "C2", "property": "relaxed structure and formation energy", "method": {"name": "r²SCAN+rVV10", "program": "dft", "known_error": "On layered crystals in our tests, it missed measured formation enthalpies by 0.08 eV per atom and volumes by 1.9% on average; but in 131 F-rich crystals, r²SCAN+rVV10, mostly without a U, made every volume smaller than the measured one, by 6% on average. Its competing phases and elements may have used one too. Put on one zero, their energies agreed within 0.13 meV per atom in nine of ten, but about one magnetic run in fifty ended in another state."}, "notes": ["A learned potential took the relaxation's first steps, and DFT finished it. No distortion of lower symmetry was looked for, except any that an order of spins or orbitals brings, so the crystal may be unstable against one.", "The values with spin–orbit coupling rest on a further run, with no atom moved. All the others leave it out.", "The hull is built from a list of measured and predicted phases of these elements, in the same method. Most of those were relaxed by a learned potential and then loosely by DFT, which in a few left the potential's cell as it was.", "A label such as F1 counts that element's sites, in the structure's order.", "The formation energy is relative to fcc Sr (ferromagnetic in r²SCAN+rVV10, unlike the real metal; the moments lower that metal by about 8 meV per Sr atom), rhombohedral Sb and F₂ molecules.", "The gap of a halide in r²SCAN+rVV10 is typically 25 to 35% too narrow, by our tests."], "caution": "Some of these results are doubtful; see the notes after them.", "structure": {"cell": {"a": 5.233, "b": 8.953, "c": 9.704, "beta": 100.85}, "sites": [["Sr", "2a", 0, 0, 0], ["Sb", "4c", 0.0968, 0.6645, 0.2809], ["F", "4c", 0.0723, 0.5156, 0.8521], ["F", "4c", 0.1104, 0.8017, 0.8509], ["F", "4c", 0.1663, 0.1791, 0.8513], ["F", "4c", 0.1815, 0.6529, 0.6251], ["F", "4c", 0.2004, 0.0131, 0.625], ["F", "4c", 0.2334, 0.325, 0.6215]], "relaxed_in": "r²SCAN+rVV10", "before_relaxation": {"source": "a guess, made by putting other elements into another crystal's structure, and relaxing or resizing it with learned potentials", "space_group": "P1", "cell": {"a": 5.449, "b": 5.562, "c": 9.699, "alpha": 94.45, "beta": 99.03, "gamma": 118.79}, "sites": [["Sr", "1a", 0, 0, 0], ["Sb", "1a", 0.2111, 0.5636, 0.7272], ["Sb", "1a", 0.451, 0.7453, 0.2707], ["F", "1a", 0.118, 0.705, 0.1393], ["F", "1a", 0.1609, 0.234, 0.6314], ["F", "1a", 0.2007, 0.4762, 0.3617], ["F", "1a", 0.2665, 0.8813, 0.8565], ["F", "1a", 0.404, 0.4382, 0.1364], ["F", "1a", 0.4681, 0.8157, 0.632], ["F", "1a", 0.4834, 0.0581, 0.3757], ["F", "1a", 0.5456, 0.6101, 0.86], ["F", "1a", 0.6576, 0.9757, 0.1406], ["F", "1a", 0.7954, 0.7815, 0.3655], ["F", "1a", 0.8768, 0.537, 0.6253], ["F", "1a", 0.9972, 0.3493, 0.8598]]}}, "values": {"formation_energy_eV_per_atom": -2.878, "energy_above_hull_meV_per_atom": 33, "cohesive_energy_eV_per_atom": 4.09, "band_gap_eV": 5.78, "gap_is_direct": false, "least_direct_gap_eV": 5.87, "density_g_per_cm3": 4.16, "volume_Å3_per_atom": 14.88, "magnetic_order": "none", "formation_energy_with_spin_orbit_eV_per_atom": -2.872, "band_gap_with_spin_orbit_eV": 5.78, "least_direct_gap_with_spin_orbit_eV": 5.87, "dimensions_of_bonding": 2, "is_polar": true, "nearest_neighbours_Å": {"Sb–F": 1.85, "Sr–F": 2.42}, "neighbours": {"Sr": "6 F (2 at 2.42 and 4 at 2.43 Å) [SrF₆ octahedron, angles 85 to 97°]", "Sb": "6 F (2 at 1.85, 1 at 1.86 and 3 at 1.95 Å) [SbF₆ octahedron, angles 82 to 98°]", "F1, F2 and F3": "1 Sb at 1.95 Å and 1 Sr at 2.42 to 2.43 Å", "F4, F5 and F6": "1 Sb at 1.85 to 1.86 Å"}, "lowest_mixture_of_other_formulas": [{"formula": "SrSbF7", "space_group": "P-1", "share_of_atoms": 0.6, "formation_energy_eV_per_atom": -3.149, "structure_is_by_analogy": true}, {"formula": "SbF5", "space_group": "I4/m", "share_of_atoms": 0.4, "formation_energy_eV_per_atom": -2.438, "structure_is_by_analogy": true}], "energy_above_that_mixture_meV_per_atom": -14}, "notes_on_the_results": {"notes": ["The crystal's relaxation began in space group P1 with 15 atoms in the primitive cell, and ended within 0.03 Å of the higher symmetry of space group C2.", "Through its 6 F, Sr shares corners with 6 Sb. Through its 6 F, Sb shares corners with 3 Sr.", "The strongest bonds, judged by their lengths, form layers, and the shortest contact between those is F–F at 2.79 Å.", "The crystal lies 33 meV per atom above another structure of this formula, one built by analogy with a form of AgSb₂F₁₂, in space group P-1. That structure has a formation energy of −2.912 eV per atom and 13.1 Å³ per atom, and is listed with 15 atoms in its primitive cell. On its own mesh of k-points, that structure's gap is 5.7 eV in r²SCAN+rVV10.", "No moments survive from a start with parallel spins.", "The band gap is indirect, from the zone-boundary point k = (0, 1, 0) to Γ. The least direct gap lies at Γ. Here k is in the reciprocal axes of the conventional cell."]}, "run_times": {"relaxation_and_ground_state": ["The learned potential PET-MAD, first guess at the structure, which DFT may not use (15 atoms): 25 s on 4 vCPUs (AMD EPYC).", "r²SCAN+rVV10 single point (15 atoms, 60 k-points, spin-polarised): 15 s on 16 vCPUs (AMD EPYC).", "r²SCAN+rVV10 single point (15 atoms, 32 k-points): 15 s on 4 vCPUs (AMD EPYC).", "r²SCAN+rVV10 relaxation, 3 runs (15 atoms): from 10 s (60 k-points, 2 steps) to 27 s (60 k-points, 10 steps) on 16 vCPUs (AMD EPYC), summing to 58 s.", "r²SCAN+rVV10 single point with band energies, 2 runs (15 atoms, 60 k-points): 10 s (bands at 14 k-points) and 19 s (bands at 133 k-points) on 16 vCPUs (AMD EPYC).", "r²SCAN+rVV10+SOC single point with band energies (15 atoms, 32 k-points, bands at 13 k-points): 22 s on 16 vCPUs (AMD EPYC).", "Together these used 36 vCPU-minutes."]}}